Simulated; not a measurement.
{"formula": "Zr3TlIn2", "space_group": "P4/mmm", "property": "electric field gradients and quadrupole couplings", "method": {"name": "r²SCAN", "program": "dft", "known_error": "In our tests on 74 crystals, 83 quadrupole couplings of various elements lay typically 10% from the measured ones, and within 25% four times in five, though small ones can be far off."}, "notes": ["The gradients are for atoms at rest. Vzz is the tensor's principal value of largest size. A coupling is the size of eQVzz/h, for the isotope's tabulated quadrupole moment Q (Stone, IAEA, INDC(NDS)-0833, 2021). A site's number counts its element's sites in the structure's order.", "Spin–orbit coupling is left out, which can move the gradients at and beside Tl and In. In our tests it moved some heavy elements' by next to nothing, and Bi's in Bi₂Se₃ by over half.", "We haven't compared a gradient at Tl with measurement, so the known error doesn't cover it."], "caution": "Some of these results are doubtful; see the notes after them.", "structure": {"cell": {"a": 3.166, "c": 13.258}, "sites": [["Zr", "1a", 0, 0, 0], ["Zr", "2g", 0, 0, 0.3304], ["Tl", "1d", 0.5, 0.5, 0.5], ["In", "2h", 0.5, 0.5, 0.1659]], "relaxed_in": "r²SCAN", "starting_structure": "a calculated one from the Alexandria database"}, "values": {"sites": {"Zr1": {"Vzz_1e21_V_per_m2": 5.52, "asymmetry": 0.0, "isotope": "91Zr", "quadrupole_coupling_size_MHz": 23.5, "highest_NQR_line_MHz": 7.05}, "Zr2": {"Vzz_1e21_V_per_m2": 5.18, "asymmetry": 0.0, "isotope": "91Zr", "quadrupole_coupling_size_MHz": 22.1, "highest_NQR_line_MHz": 6.62}, "Tl": {"Vzz_1e21_V_per_m2": -37.9, "asymmetry": 0.0}, "In": {"Vzz_1e21_V_per_m2": -14.7, "asymmetry": 0.0, "Vzz_axis": "along c", "isotope": "115In", "quadrupole_coupling_size_MHz": 274, "highest_NQR_line_MHz": 45.7}}}, "ground_state": {"method": "r²SCAN", "program": "dft", "energy_above_hull_meV_per_atom": 1, "magnetic_order": "none"}, "notes_on_the_results": {"notes": ["By Löwdin's projections, In's p orbital along the axis of Vzz holds 0.95 electrons, and the two across it 0.72 each on average. These counts move charge from anions to cations, so they compare only between sites with like neighbours, and to about 0.03 electron. In our tests such counts followed large changes of a gradient, but not always those of about 10%.", "At Zr1, Zr2 and Tl, a coarser mesh of k-points may change the gradient by up to a quarter, or by 0.04 × 10²¹ V/m² where it is small."]}, "run_times": {"this_property": ["r²SCAN single point with electric field gradients (6 atoms, 2,888 k-points): 13 s on 16 vCPUs (Intel Xeon).", "r²SCAN single point with electric field gradients (6 atoms, 1,452 k-points): 35 s on 4 vCPUs (Intel Xeon).", "r²SCAN single point (6 atoms, 676 k-points): 32 s on 4 vCPUs (Intel Xeon).", "Together these used 7.9 vCPU-minutes."]}}